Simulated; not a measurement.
{"formula": "Sc5Sb3S", "space_group": "P6_3/mcm", "property": "magnetic moments under pressure", "method": {"name": "r²SCAN, from cells of slightly less and more volume with the shape and atoms relaxed, at 0 K", "program": "dft", "known_error": "In our tests of r²SCAN on three strongly magnetic metals, the net moment's fall with pressure was within 12% of the measured one in two of them, but three times too small in YFe₂, and in 29 crystals whose d ln m/d ln V was 1 or more, another meta-GGA found no magnetic order in half, and typically differed by a factor of two in the rest."}, "notes": ["The values leave out spin–orbit coupling."], "caution": "The crystal's structure or ground state is in some doubt; see the notes after the results.", "structure": {"cell": {"a": 8.469, "c": 6.169}, "sites": [["Sc", "4d", "1/3", "2/3", 0], ["Sc", "6g", 0.2489, 0, 0.25], ["Sb", "6g", 0.6017, 0, 0.25], ["S", "2b", 0, 0, 0]], "relaxed_in": "r²SCAN", "starting_structure": "a calculated one from the Open Quantum Materials Database"}, "values": {"log_moment_slope_with_log_volume": 0.92, "hydrostatic_bulk_modulus_GPa": 84.1}, "ground_state": {"method": "r²SCAN", "program": "dft", "energy_above_hull_meV_per_atom": 0, "magnetic_order": "antiferromagnetic"}, "notes_on_the_results": {"notes": ["With 2% less and more volume (steps of 0.02 in ln V), and the shape and atoms relaxed, in the same magnetic order, the pressure changes by +1.75 and −1.61 GPa, which is a bulk modulus of 84.1 GPa. Each 1% of volume changes a by 0.27% and c by 0.46%.", "The integral of the spin density's size, which is 0.07 μB per atom, changes by −1.81% when squeezed and by +1.87% when stretched, so d ln m/d ln V is 0.92.", "The remaining notes are on the crystal's structure and ground state.", "DFT often gives a metal weak moments that the real one lacks, so this one's may not be real."]}, "run_times": {"this_property": ["r²SCAN relaxation in a fixed cell, 5 runs (18 atoms, 288 k-points, spin-polarised): from 56 s (1 step) to 2.4 min (3 steps) on 16 vCPUs (AMD EPYC), summing to 7.5 min."]}}